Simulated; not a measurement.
{"formula": "Li2AgSb", "space_group": "F-43m", "property": "large polarons", "method": {"name": "r²SCAN, by Fröhlich's model and Feynman's solution of it, from the band masses, the Born charges and the vibrations at Γ", "program": "dft", "known_error": "In our tests on six simple semiconductors and halides, the electrons' coupling lay within 20% of the value that follows from measurements in five (listed by Devreese, arXiv:cond-mat/0004497) and was half of it in CuCl (whose measured phonon we took from memory), and holes, edges of d or f bands and compounds of Pb, Bi or Po weren't tested."}, "notes": ["Spin–orbit coupling is left out. Where an edge is made of the levels of Sb, other than s levels, it can change that carrier's mass severalfold, and the other values change with the mass.", "Masses are in electron masses, at the polar phonons' energy from each band edge, and α is the Fröhlich coupling. The model leaves out short-range forces, which can trap a carrier whatever its α.", "The remaining notes are on the crystal's structure and ground state.", "With spin–orbit coupling a gap in r²SCAN is usually too narrow, so it needn't be nearer the real one than the gap without."], "caution": "Some of these results are doubtful; see the notes after them.", "values": {"electron_frohlich_coupling": 0.175, "electron_polaron_binding_meV": 4.8, "electron_polaron_mass_m_e": 0.073, "hole_frohlich_coupling": 0.339, "hole_polaron_binding_meV": 9.3, "hole_polaron_mass_m_e": 0.24, "mean_longitudinal_polar_phonon_meV": 27}, "structure": {"cell": {"a": 6.615}, "sites": [["Li", "4a", 0, 0, 0], ["Li", "4c", 0.25, 0.25, 0.25], ["Ag", "4b", 0.5, 0.5, 0.5], ["Sb", "4d", 0.75, 0.75, 0.75]], "relaxed_in": "r²SCAN", "starting_structure": "a measured one from the Crystallography Open Database"}, "ground_state": {"method": "r²SCAN", "program": "dft", "energy_above_hull_meV_per_atom": 0, "magnetic_order": "none"}, "notes_on_the_results": {"notes": ["ε∞ is 15.43 and ε₀ is 28.2, and 1/ε∞ − 1/ε₀, as a mean over directions, is 0.0293. The longitudinal polar modes that screen most lie between 14 and 30 meV.", "Electrons, at Γ: the conductivity mass is 0.071, and α uses ⟨√m⟩² = 0.071. Summed over the polar modes, α is 0.18, and with a mean phonon of 27 meV the length √(ħ/2mω) is 44.3 Å. The polaron is bound by 4.8 meV, and its mass is 0.073. Another valley at X, 0.10 eV further from the gap, is left out.", "Holes, at Γ: the conductivity mass is 0.22, and α uses ⟨√m⟩² = 0.26, over 3 bands. Summed over the polar modes, α is 0.34, and with a mean phonon of 27 meV the length √(ħ/2mω) is 22.9 Å. The polaron is bound by 9.3 meV, and its mass is 0.24. With the band's anisotropy, the coupling is taken to add to the polaron's mass as α = 0.39 would in a round band. By direction and band, the masses run from about 0.049 to 1.7 or more, so one mass stands for them only roughly.", "With so narrow a calculated gap, ε∞ and a light band's mass can be far off, and the polarons' values with them.", "The remaining notes are on the crystal's structure and ground state.", "Learned potentials relaxed some other structures of this formula and put them higher, and DFT didn't calculate them, so one may still be lower.", "Without spin–orbit coupling, a narrow gap in r²SCAN of a compound of Sb, Te, Hg or Tl can be too wide as well as too narrow."]}, "run_times": {"this_property": ["r²SCAN DFPT Γ-point phonons, permittivity and Born charges with their ground state (4 atoms, 8×8×8 k-mesh, further k-points of its own for the field's response): 30 s on 4 vCPUs (AMD EPYC).", "r²SCAN single point with band energies, 4 runs (4 atoms, 7×7×7 k-mesh): from 5 s (bands at 6 k-points) to 6 s (bands at 49 k-points) on 4 vCPUs (AMD EPYC), summing to 21 s.", "Together these used 3.4 vCPU-minutes."]}}